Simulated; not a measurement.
{"formula": "NaBe4SbO7", "space_group": "P6_3mc", "property": "Seebeck coefficient against doping and temperature", "of": {"carriers": "holes"}, "method": {"name": "Boltzmann equation at a constant relaxation time, on HSE06's bands with spin–orbit coupling, as our own script fitted them to its levels and r²SCAN's", "program": "The DFT code and BoltzTraP2 26.3.1", "known_error": "In our only tests with gaps over 1 eV in r²SCAN, on three oxides and TiCoSb, whose gaps reach 2.2 eV, it fell short of all 14 measured coefficients, typically by a third. Our checks add no k-points between the lines that a note describes, so a value can occasionally be off by several times what they show, above all where many bands cross near an edge, as in a supercell."}, "notes": ["Each mass is that of one parabolic band with as many holes and the same conductivity or Seebeck coefficient.", "The values without an axis are for grains of all orientations side by side.", "While one sign of carrier conducts, the coefficient depends on how the relaxation time changes with energy, and not on its length. The second set of values has scattering in proportion to the density of states, which in doped crystals missed measurements by more, nearly always falling short, and sometimes had the wrong sign.", "Doping only moves the Fermi level in the static crystal's bands, which is crude at 10²¹ per cm³. Phonon drag and polarons are left out, and whether the crystal can be so doped or so heated isn't calculated.", "The remaining notes are on the crystal's structure and ground state.", "The gap in r²SCAN is typically 20 to 30% too narrow, by our tests."], "caution": "Some of these results are doubtful; see the notes after them.", "values": {"net_doping_per_cm3": [1e+18, 1e+19, 1e+20, 1e+21], "seebeck_coefficient_microvolt_per_K": {"300 K": [757, 559, 363, 177], "600 K": [827, 629, 430, 234], "900 K": [863, 665, 467, 269]}, "seebeck_coefficient_with_scattering_by_density_of_states_microvolt_per_K": {"300 K": [614, 416, 223, 75], "600 K": [755, 557, 361, 184], "900 K": [828, 630, 432, 245]}, "seebeck_coefficient_by_axis_microvolt_per_K": {"a": {"300 K": [711, 513, 319, 144], "600 K": [828, 630, 433, 245], "900 K": [895, 696, 499, 306]}, "c": {"300 K": [790, 592, 394, 195], "600 K": [826, 628, 429, 228], "900 K": [844, 646, 447, 246]}}, "conductivity_over_relaxation_time_1e18_per_ohm_m_s": {"300 K": [0.0065, 0.065, 0.63, 5.6], "600 K": [0.0048, 0.048, 0.48, 4.5], "900 K": [0.0042, 0.042, 0.42, 4.1]}, "conductivity_over_relaxation_time_by_axis_1e18_per_ohm_m_s": {"a": {"300 K": [0.0041, 0.041, 0.39, 2.9], "600 K": [0.0025, 0.025, 0.25, 2.3], "900 K": [0.0024, 0.024, 0.24, 2.3]}, "c": {"300 K": [0.011, 0.11, 1.1, 11], "600 K": [0.0094, 0.094, 0.93, 9.0], "900 K": [0.0078, 0.078, 0.78, 7.6]}}, "fermi_level_below_the_valence_band_top_eV": {"300 K": [-0.15, -0.09, -0.03, 0.04], "600 K": [-0.38, -0.26, -0.14, -0.01], "900 K": [-0.61, -0.43, -0.25, -0.07]}, "conductivity_mass_in_electron_masses": {"300 K": [4.4, 4.4, 4.5, 5.0], "600 K": [5.9, 5.9, 5.9, 6.2], "900 K": [6.7, 6.7, 6.7, 6.9]}, "seebeck_mass_in_electron_masses": {"300 K": [7.7, 7.7, 7.8, 7.9], "600 K": [6.6, 6.6, 6.6, 6.4], "900 K": [5.8, 5.8, 5.8, 5.7]}, "highest_power_factor_over_relaxation_time_1e10_W_per_m_K2_s": {"300 K": 18, "600 K": 25, "900 K": 29}, "doping_at_that_power_factor_per_cm3": {"300 K": 1e+21, "600 K": 1e+21, "900 K": 1e+21}, "seebeck_coefficient_at_that_power_factor_microvolt_per_K": {"300 K": 177, "600 K": 234, "900 K": 269}, "gap_of_these_bands_eV": 5.72}, "structure": {"cell": {"a": 5.434, "c": 8.86}, "sites": [["Na", "2b", "1/3", "2/3", 0], ["Be", "2a", 0, 0, 0.0646], ["Be", "6c", 0.1657, 0.8343, 0.3125], ["Sb", "2b", "1/3", "2/3", 0.6254], ["O", "2a", 0, 0, 0.2504], ["O", "6c", 0.1614, 0.8386, 0.4972], ["O", "6c", 0.4954, 0.5046, 0.2544]], "relaxed_in": "r²SCAN", "starting_structure": "a measured one from the Crystallography Open Database"}, "ground_state": {"method": "r²SCAN", "program": "dft", "energy_above_hull_meV_per_atom": 0, "magnetic_order": "none"}, "notes_on_the_results": {"notes": ["The bands are r²SCAN's, corrected by a fit to HSE06's own levels at 36 k-points. Near the edges the fit misses a point that is left out of it by about 2 meV, on average.", "The bands have a gap of 5.72 eV, against a gap of 4.58 eV in r²SCAN with spin–orbit coupling.", "Within 0.3 eV of their top, the valence bands have maxima at Γ (one valley), at M (3 valleys, 0.04 eV lower), at a point near k = (0.13, 0, 0) (one valley, 0.12 eV lower), at A (one valley, in one spin–orbit branch, 0.15 eV lower) and further off at other points. Here k is in the reciprocal axes of the conventional cell. Valleys with a barrier of under 15 meV between them count as one. Where the coupling parts the spins, a valley that is named for a point may lie beside it. Where two bands cross, the interpolation can make the crossing look like a valley.", "The sums count the calculated bands' states within 1.2 eV of the band edges, with BoltzTraP2's limit on the Fermi function's argument (fd._FD_XMAX) set to 60. For the second set, our script finds the mean squared velocity at each energy in bins of 0.005 meV, on up to eight randomly shifted k-meshes.", "BoltzTraP2 interpolated the bands from 99 k-points that symmetry leaves distinct, and misses further points near the edges by about 4 meV. The crystal's lattice planes lie up to 8.9 Å apart, so each k-point near a band edge was put on a line of 20 across the zone, at right angles to those planes. As a check, the sums were repeated with lines of half as many, and with a Fourier series that is smoother from one line to the next, each time with other random shifts. That changes the given tables of Seebeck coefficients and conductivities by 5% or less, with a coefficient's size taken as at least 86 μV/K and at most 500.", "The highest power factor is sought among the dopings of 10¹⁷ to 10²¹ per cm³ that give the coefficient the carriers' own sign, and leave the Fermi level within 0.5 eV of the gap. At 300, 600 and 900 K it is still rising at one of those limits."]}, "run_times": {"this_property": ["r²SCAN+SOC single point with band energies, 3 runs (26 atoms, 75 k-points): from 9 s (bands at 6 k-points) to 25 s (bands at 41 k-points) on 16 vCPUs (AMD EPYC), summing to 55 s.", "Gaussian-process model of a hybrid's correction to the bands, 3 runs: 1 to 2 s each on 4 vCPUs (AMD EPYC), summing to 4 s.", "HSE06+SOC single point with band energies, 2 runs (26 atoms, 18 k-points, light settings): 5.5 min (bands at 18 k-points) and 7.2 min (bands at 12 k-points) on 16 vCPUs.", "r²SCAN+SOC single point with band energies (26 atoms, 75 k-points, bands at 72 k-points): 53 s on 16 vCPUs (Intel Xeon).", "BoltzTraP2, band interpolation and Boltzmann transport, 3 runs (26 atoms, 26 bands): from 50 s to 50 s (both of those: 99 irreducible k-points) on 4 vCPUs (Intel Xeon), summing to 2.5 min.", "BoltzTraP2, band interpolation and search for valleys (26 atoms, 26 bands, 33 irreducible k-points): 3 s on 4 vCPUs (Intel Xeon).", "Together these used 4.0 vCPU-hours."]}}